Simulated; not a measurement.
{"formula": "VRuRh4", "space_group": "Cmmm", "property": "relaxed structure and formation energy", "method": {"name": "r²SCAN", "program": "dft", "known_error": "On alloys and other crystals with few anions or none in our tests, it missed measured formation enthalpies by 0.05 eV per atom and volumes by 1.5% on average. Its competing phases and elements may have used any of our builds. Put on one zero, their energies agreed within 0.13 meV per atom in nine of ten, but about one magnetic run in fifty ended in another state."}, "notes": ["A learned potential took the relaxation's first steps, and DFT finished it. No distortion of lower symmetry was looked for, except any that an order of spins or orbitals brings, so the crystal may be unstable against one.", "The hull is built from a list of measured and predicted phases of these elements, in the same method. Most of those were relaxed by a learned potential and then loosely by DFT, which in a few left the potential's cell as it was.", "In our tests the cohesive energies of 22 transition metals missed by 0.4 eV per atom on average, and a compound carries its elements' errors in proportion.", "The states at the Fermi level are averaged over about 0.1 eV.", "A label such as Rh1 counts that element's sites, in the structure's order.", "The formation energy is relative to bcc V, hcp Ru and fcc Rh.", "Our list of phases has no other structure of this formula, so none was compared."], "values": {"formation_energy_eV_per_atom": -0.241, "energy_above_hull_meV_per_atom": 46, "cohesive_energy_eV_per_atom": 5.7, "band_gap_eV": 0.0, "states_at_fermi_level_per_eV_per_atom": 0.88, "unenhanced_sommerfeld_coefficient_mJ_per_K2_per_mol_of_atoms": 2.07, "density_g_per_cm3": 11.53, "volume_Å3_per_atom": 13.53, "magnetic_order": "none", "dimensions_of_bonding": 3, "is_polar": false, "nearest_neighbours_Å": {"V–Rh": 2.63, "Ru–Rh": 2.64}, "neighbours": {"V": "8 Rh (4 at 2.63 and 4 at 2.64 Å) and 4 Ru at 2.67 Å [cuboctahedron]", "Ru": "8 Rh at 2.64 Å and 4 V at 2.67 Å [cuboctahedron]", "Rh1": "2 V at 2.63 Å, 2 Ru at 2.64 Å and 8 Rh (4 at 2.67, 2 at 2.75 and 2 at 2.76 Å) [cuboctahedron]", "Rh2": "2 Ru at 2.64 Å, 2 V at 2.64 Å and 8 Rh (4 at 2.67, 2 at 2.74 and 2 at 2.75 Å) [cuboctahedron]"}, "shortest_distances_of_other_pairs_Å": {"V–V": 3.78, "Ru–Ru": 3.78}, "lowest_mixture_of_other_formulas": [{"formula": "VRh3", "space_group": "P6_3/mmc", "share_of_atoms": 0.5, "formation_energy_eV_per_atom": -0.424, "structure_is_from": "the Materials Project"}, {"formula": "Ru2Rh", "space_group": "Cmcm", "share_of_atoms": 0.25, "formation_energy_eV_per_atom": -0.008, "structure_is_from": "Alexandria"}, {"formula": "VRh5", "space_group": "Cmmm", "share_of_atoms": 0.25, "formation_energy_eV_per_atom": -0.291, "structure_is_from": "OQMD"}], "energy_above_that_mixture_meV_per_atom": 46}, "structure": {"cell": {"a": 3.776, "b": 11.371, "c": 3.782}, "sites": [["V", "2a", 0, 0, 0], ["Ru", "2c", 0.5, 0, 0.5], ["Rh", "4i", 0, 0.3384, 0], ["Rh", "4j", 0, 0.1625, 0.5]], "relaxed_in": "r²SCAN", "before_relaxation": {"source": "a calculated one from the Alexandria database", "space_group": "Cmmm", "cell": {"a": 3.825, "b": 11.458, "c": 3.817}, "sites": [["V", "2a", 0, 0, 0], ["Ru", "2c", 0.5, 0, 0.5], ["Rh", "4i", 0, 0.3387, 0], ["Rh", "4j", 0, 0.1623, 0.5]]}}, "notes_on_the_results": {"notes": ["The VRh₃ in the mixture lies 9 meV per atom below a measured form, which is in space group Pm-3m (COD 1523066).", "No lower state came from starting with parallel or opposed spins. The first, coarse run had moments, which died in the relaxation."]}, "run_times": {"relaxation_and_ground_state": ["The learned potential PET-OMat, first guess at the structure, which DFT may not use (6 atoms): 8 s on 4 vCPUs (Intel Xeon).", "r²SCAN single point, 19 runs: from 6 s (6 atoms, 450 k-points, light settings) to 37 s (12 atoms, 225 k-points, spin-polarised, light settings) on 4 vCPUs, summing to 5.3 min.", "r²SCAN single point, 2 runs (12 atoms, spin-polarised, light settings): 11 s (200 k-points) and 17 s (270 k-points) on 16 vCPUs (AMD EPYC).", "r²SCAN relaxation, 2 runs (6 atoms, 480 k-points, spin-polarised, 5 steps): 12 to 16 s each on 16 vCPUs.", "r²SCAN single point with band energies (6 atoms, 576 k-points, bands at 375 k-points): 19 s on 4 vCPUs (AMD EPYC).", "Together these used 38 vCPU-minutes."]}}